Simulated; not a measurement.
{"formula": "SrSnO3", "space_group": "Pnma", "property": "point defect", "of": {"defect": "interstitial H"}, "method": {"name": "r²SCAN supercell at one k-point, searched from several starting structures in PBEsol, corrected for its size, and set against HSE06's band edges", "program": "VASP 6.6.1, with our DFT code for the band edges and the permittivity, and pydefect 0.10.1 for the correction", "known_error": "Hydrogen's levels were 0.07 eV from measured ones on average in eight semiconductors, though in wide gaps it came out deep where a shallow state is also seen; formation energies were 0.5 eV off for Schottky and Frenkel pairs, nearly all in halides, and a like calculation of neutral oxygen vacancies was 0.8 eV off."}, "notes": ["Charges from +1 to −1 were calculated, in a supercell of 80 atoms whose images lie 11.4 Å apart. There, at one mean-value k-point, away from Γ, VASP relaxed eleven defect structures with PBEsol, and then, with r²SCAN, the best at each charge that the defect held. A relaxation stops, often at its first step in the second functional, once it is predicted to gain under 4 meV more in the first or 8 meV in the second, and that gain is counted. One that runs out of steps may have up to 50 meV left. The size correction (after Kumagai and Oba) uses a static permittivity of 14.5 to 17.0 by axis.", "Only its likeliest places were calculated, so a lower one may have been missed. Only the nearest neighbours are listed, so longer bonds may be left out. HSE06 often makes so wide a gap too narrow, by a few tenths of an eV or, in the widest, by over 2 eV, so levels may lie further from one edge or both than is given, and one just inside the true gap may be missed. The edges' error also passes into the formation energies of charged states, and of those with a shallow or localised carrier.", "The remaining notes are on the crystal's structure and ground state.", "The gap in r²SCAN is typically 20 to 30% too narrow, by our tests."], "values": {"host_band_gap_eV": 3.53, "stable_charges": [1, 0], "transition_levels": [{"charges": "+1/0", "above_valence_band_eV": 3.51, "below_conduction_band_eV": 0.02, "kind": "shallow donor"}], "formation_energy_with_fermi_level_at_valence_band_top_eV": {"+1": -1.61, "0": 1.9}, "formation_energy_with_fermi_level_in_mid_gap_eV": 0.15, "growth_for_these_energies": {"favours_the_defect": "most", "chemical_potentials_from_elements_at_0_K_eV": {"H": -0.71}, "in_equilibrium_with": ["H₂ gas at 1000 K and 1 bar"]}}, "structure": {"cell": {"a": 5.73, "b": 8.087, "c": 5.721}, "sites": [["Sr", "4c", 0.0268, 0.25, 0.4944], ["Sn", "4a", 0, 0, 0], ["O", "4c", 0.4865, 0.25, 0.5673], ["O", "8d", 0.2178, 0.5354, 0.7174]], "relaxed_in": "r²SCAN", "starting_structure": "a measured one from the Crystallography Open Database"}, "ground_state": {"method": "r²SCAN", "program": "our DFT code", "energy_above_hull_meV_per_atom": 0, "magnetic_order": "none"}, "notes_on_the_results": {"notes": ["Aligned by the mean electrostatic potential, HSE06's valence-band top lies 0.82 eV below r²SCAN's, and its conduction-band bottom 0.07 eV above r²SCAN's, whose gap is 2.65 eV with the supercell's settings. These values leave out spin–orbit coupling, which hardly changes the ground state's gap. Unless it is said below, a deep level stays put while those edges move, so its depth changes by that edge's shift.", "The level (+1/0) is shallow: no deeper state of its electron was found by a search that began in PBEsol, and a hydrogen-like model with a calculated band mass of 0.36 free-electron masses binds it by roughly 0.02 eV.", "At a charge of +1, it has 1 O at 0.99 Å.", "H₂ is taken as no richer than at 1000 K and 1 bar, and all else is at 0 K. Steam and hydrogen's other gaseous compounds are counted only as solids at 0 K, so in a crystal that hydrogen reduces easily the true formation energy is higher. With the Fermi level less than 1.61 eV above the valence-band top its energy is below zero, so it would form until it had pushed the Fermi level back."]}, "run_times": {"this_property": ["Our DFT code, r²SCAN single point (20 atoms, 36 k-points): 25 s on 4 vCPUs (Intel Xeon Platinum 8259CL).", "Our DFT code, HSE06 single point (20 atoms, 32 k-points): 49 s on 16 vCPUs (AMD EPYC).", "Our DFT code, r²SCAN single point with band energies (20 atoms, 64 k-points, bands at 4 k-points): 11 s on 16 vCPUs (AMD EPYC).", "Our DFT code, r²SCAN DFPT Γ-point phonons, permittivity and Born charges with their ground state (20 atoms, 72 k-points, further k-points of its own for the field's response): 73 s on 16 vCPUs (Intel Xeon).", "pydefect, finite-size charge corrections, 12 runs: 2 to 3 s each on 4 vCPUs, summing to 27 s.", "Its runs, timed or not, include those on the perfect crystal, and any on an element, but not those behind its hull of competing phases."]}}